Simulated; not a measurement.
{"formula": "BaMgZnSn2", "space_group": "I-4m2", "property": "relaxed structure and formation energy", "method": {"name": "r²SCAN", "program": "dft", "known_error": "On alloys and other crystals with few anions or none in our tests, it missed measured formation enthalpies by 0.05 eV per atom and volumes by 1.5% on average. Its competing phases and elements may have used any of our builds. Put on one zero, their energies agreed within 0.13 meV per atom in nine of ten, but about one magnetic run in fifty ended in another state."}, "notes": ["A learned potential took the relaxation's first steps, and DFT finished it. No distortion of lower symmetry was looked for, except any that an order of spins or orbitals brings, so the crystal may be unstable against one.", "The values with spin–orbit coupling rest on a further run, with no atom moved. All the others leave it out.", "The hull is built from a list of measured and predicted phases of these elements, in the same method. Most of those were relaxed by a learned potential and then loosely by DFT, which in a few left the potential's cell as it was.", "The states at the Fermi level are averaged over about 0.1 eV.", "The formation energy is relative to bcc Ba, hcp Mg, hcp Zn and grey Sn.", "r²SCAN puts grey tin, the reference for Sn, about 0.1 eV per atom too far below white tin, the metal (against the real difference in Mehl et al., arXiv:2010.07168). So a metal's formation energy can be about 0.1 eV too high for each Sn atom, as our fit to measured intermetallics also finds, with a wide scatter. That changes its energy above the hull only where elemental Sn is a competing phase."], "structure": {"cell": {"a": 4.83, "c": 11.871}, "sites": [["Ba", "2a", 0, 0, 0], ["Mg", "2c", 0, 0.5, 0.25], ["Zn", "2d", 0, 0.5, 0.75], ["Sn", "4e", 0, 0, 0.3776]], "relaxed_in": "r²SCAN", "before_relaxation": {"source": "a calculated one from the Alexandria database", "space_group": "I-4m2", "cell": {"a": 4.87, "c": 11.937}, "sites": [["Ba", "2a", 0, 0, 0], ["Mg", "2c", 0, 0.5, 0.25], ["Zn", "2d", 0, 0.5, 0.75], ["Sn", "4e", 0, 0, 0.3775]]}}, "values": {"formation_energy_eV_per_atom": -0.494, "energy_above_hull_meV_per_atom": 46, "cohesive_energy_eV_per_atom": 2.84, "band_gap_eV": 0.0, "states_at_fermi_level_per_eV_per_atom": 0.18, "unenhanced_sommerfeld_coefficient_mJ_per_K2_per_mol_of_atoms": 0.43, "density_g_per_cm3": 5.57, "volume_Å3_per_atom": 27.69, "magnetic_order": "none", "formation_energy_with_spin_orbit_eV_per_atom": -0.496, "band_gap_with_spin_orbit_eV": 0.0, "states_at_fermi_level_with_spin_orbit_per_eV_per_atom": 0.17, "dimensions_of_bonding": 3, "is_polar": false, "nearest_neighbours_Å": {"Mg–Sn": 2.85, "Zn–Sn": 2.85, "Ba–Sn": 3.71}, "neighbours": {"Ba": "8 Sn at 3.71 Å, 4 Mg at 3.83 Å and 4 Zn at 3.83 Å", "Mg": "4 Sn at 2.85 Å, 4 Zn at 3.42 Å and 4 Ba at 3.83 Å", "Zn": "4 Sn at 2.85 Å, 4 Mg at 3.42 Å and 4 Ba at 3.83 Å", "Sn": "2 Mg at 2.85 Å, 2 Zn at 2.85 Å, 1 Sn at 2.91 Å and 4 Ba at 3.71 Å"}, "lowest_mixture_of_other_formulas": [{"formula": "Ba2MgZn3Sn4", "space_group": "P-4m2", "share_of_atoms": 0.667, "formation_energy_eV_per_atom": -0.495, "structure_is_from": "Alexandria"}, {"formula": "BaMg2Sn2", "space_group": "P4/nmm", "share_of_atoms": 0.333, "formation_energy_eV_per_atom": -0.578, "structure_is_from": "the Materials Project"}], "energy_above_that_mixture_meV_per_atom": 29}, "notes_on_the_results": {"notes": ["The crystal lies 46 meV per atom above another structure of this formula, one from our own calculations in space group P4/nmm. That structure has a formation energy of −0.540 eV per atom and 27.2 Å³ per atom, and is listed with 10 atoms in its primitive cell. On its own mesh of k-points, that structure's gap is zero in r²SCAN.", "No moments survive from a start with parallel spins.", "Its electrons could fill whole bands, but these overlap the next by at least 0.73 eV."]}, "run_times": {"relaxation_and_ground_state": ["The learned potential PET-MAD, first guess at the structure, which DFT may not use (5 atoms): 12 s on 4 vCPUs (AMD EPYC).", "r²SCAN single point, 4 runs (5 atoms): from 7 s (243 k-points, light settings) to 12 s (600 k-points) on 4 vCPUs (AMD EPYC), summing to 37 s.", "r²SCAN relaxation (5 atoms, 256 k-points, 4 steps): 14 s on 4 vCPUs (AMD EPYC).", "r²SCAN single point with band energies, 3 runs (5 atoms, 400 k-points): from 8 s (bands at 6 k-points) to 18 s (bands at 153 k-points) on 4 vCPUs (AMD EPYC), summing to 38 s.", "r²SCAN single point with band energies (5 atoms, 400 k-points, bands at 461 k-points): 11 s on 16 vCPUs (AMD EPYC).", "r²SCAN single point with density of states (5 atoms, 147 k-points, 1,176-point k-mesh for the density of states): 16 s on 4 vCPUs (AMD EPYC).", "r²SCAN+SOC single point with density of states (5 atoms, 147 k-points, 1,176-point k-mesh for the density of states): 14 s on 16 vCPUs (AMD EPYC).", "Together these used 14 vCPU-minutes."]}}